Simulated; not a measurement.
{"formula": "Li2PaSn3Se6", "space_group": "C2/m", "property": "orbital make-up of the electronic states", "method": {"name": "r²SCAN+rVV10, with Löwdin's projections of the states", "program": "our DFT code", "known_error": "In our tests on 61 crystals, our DFT code and VASP agreed within 0.05 eV on a centre and 1 point on a share nine times in ten, but another choice of orbitals often changes a share by 10 to 60% of itself, and typically moves a centre by 0.1 eV, or by 0.3 for an early metal's d and 0.7 for a metal's p."}, "notes": ["Our DFT code projects the states on free atoms' orbitals, made orthogonal by Löwdin's method, and our own script averages over energy, so counts and shares are approximate.", "A shell's centre is the mean energy of the middle 80% of its filled states, over all its element's atoms, and its marks are the means around their 10% and 90% points. Its count includes its share of the bonds, so a formally empty shell has one too.", "Energies are from the valence-band top, and states are counted down to −12 eV, or −17 for Pa 6d, Sn 5s, Sn 5p and Se 4p. A shell may have gaps between its marks, so its centre is a mean and needn't be a level. Weight in a distant band can pull a mark far out, and the centre too.", "In reality the 5f states of Pa are much changed by spin–orbit coupling and by correlation, which are left out, so their figures are only a rough guide.", "The shares of the highest filled and the lowest empty state are means over any states that are degenerate with them. Those within 0.3 eV can differ, since a flatter band nearby can outweigh that state.", "The rest of the states lies in shells that aren't named, such as most elements' outer s, or in no orbital, as between the atoms. Most metals' empty p shells aren't projected on, so their neighbours' counts and shares take in part of that weight.", "The d shell of Pa is wide enough to take in part of the neighbours' states, so its weight in the filled states can be too high.", "These states are calculated without spin–orbit coupling, which would split Se 4p and Sn 5p.", "The remaining notes are on the crystal's structure and ground state.", "Few compounds of Pa have been made, so a missing competing phase is likelier than usual.", "A partly filled 5f shell has several states in r²SCAN, and a calculation can end in one that is up to 0.1 eV per atom above the lowest, with another gap and another ranking of the magnetic orders.", "r²SCAN puts the filled 5f levels of protactinium too high and the empty ones too low, so the real gap may be much wider than r²SCAN's.", "With spin–orbit coupling a gap in r²SCAN+rVV10 is usually too narrow, so it needn't be nearer the real one than the gap without.", "r²SCAN+rVV10 can choose the wrong magnetic order, or give one to a crystal that really has none."], "caution": "The crystal's structure or ground state is in some doubt; see the notes after the results.", "structure": {"cell": {"a": 7.105, "b": 12.345, "c": 7.348, "beta": 108.2}, "sites": [["Li", "4g", 0, 0.3242, 0], ["Pa", "2a", 0, 0, 0], ["Sn", "2d", 0, 0.5, 0.5], ["Sn", "4h", 0, 0.1641, 0.5], ["Se", "4i", 0.2445, 0, 0.7542], ["Se", "8j", 0.2438, 0.1632, 0.2306]], "relaxed_in": "r²SCAN+rVV10", "starting_structure": "a calculated one from the Alexandria database"}, "values": {"filled_shells": {"Pa 6d": {"electrons_per_atom": 2.5, "centre_eV": null, "lower_mark_eV": null, "upper_mark_eV": -1.7}, "Pa 5f": {"electrons_per_atom": 1.9, "centre_eV": -0.97, "lower_mark_eV": -3.4, "upper_mark_eV": 0.0}, "Sn 5s": {"electrons_per_atom": 1.9, "centre_eV": -6.25, "lower_mark_eV": -8.9, "upper_mark_eV": -1.3}, "Sn 5p": {"electrons_per_atom": 1.6, "centre_eV": null, "lower_mark_eV": null, "upper_mark_eV": -2.8}, "Se 4p": {"electrons_per_atom": 4.6, "centre_eV": -3.41, "lower_mark_eV": -5.7, "upper_mark_eV": -1.8}}, "shares_within_0.3_eV_of_the_valence_band_top_percent": {"Pa 5f": 98, "Se 4p": 1}, "shares_within_0.3_eV_of_the_conduction_band_bottom_percent": {"Pa 5f": 66, "Sn 5p": 17, "Se 4p": 8, "Pa 6d": 2, "the rest": 7}, "shares_of_the_highest_filled_state_percent": {"Pa 5f": 98, "Se 4p": 1}, "shares_of_the_lowest_empty_state_percent": {"Pa 5f": 65, "Sn 5p": 17, "Se 4p": 7, "Pa 6d": 2, "the rest": 8}}, "ground_state": {"method": "r²SCAN+rVV10", "program": "our DFT code", "energy_above_hull_meV_per_atom": 65, "magnetic_order": "antiferromagnetic", "kind_of_order_is_decided_in_this_method": false}, "notes_on_the_results": {"notes": ["Part of Pa 6d lies far down, among the s bands, which pull its lower mark down to −13.7 eV, and can pull its centre too, which comes out at −5.13 eV, so neither is given as a value.", "Part of Sn 5p lies far down, among the s bands, which pull its lower mark down to −13.0 eV, and can pull its centre too, which comes out at −5.04 eV, so neither is given as a value.", "The remaining notes are on the crystal's structure and ground state.", "The ground state's moments on protactinium are the spins alone, without the orbital moments that spin–orbit coupling brings. The real moments on protactinium, and their order, may be quite different, or they may vanish.", "The magnetic order is undecided, since the lowest states are too close to rank with confidence. The spins lie 7.1 Å or more apart and hardly couple, so they would be paramagnetic at all but the lowest temperatures.", "The gap depends on the order: in r²SCAN+rVV10 and on the same k-points, another state, with a net moment of 1.0 μB per formula unit, has a gap that is 0.09 eV narrower.", "The ground state's band edges weren't searched for again with spin–orbit coupling, so its gap with that may be too wide."]}, "run_times": {"this_property": ["Our DFT code, r²SCAN+rVV10 single point with density of states (24 atoms, 75 k-points, 324-point k-mesh for the density of states, spin-polarised): 3.4 min on 16 vCPUs (Intel Xeon)."]}}